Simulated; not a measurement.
{"formula": "Na3WF7", "space_group": "Cm", "property": "electric field gradients and quadrupole couplings", "method": {"name": "r²SCAN+U (U = 3 eV on W)", "program": "dft", "known_error": "In our tests on 74 crystals, none a known magnet or with a U, 83 quadrupole couplings lay typically 10% from the measured ones, but small ones can be far off, and in four salts with nearly degenerate d orbitals Fe's Mössbauer splittings were mostly 1.6 to 3 times too large."}, "notes": ["The gradients are for atoms at rest. Vzz is the tensor's principal value of largest size. A coupling is the size of eQVzz/h, for the isotope's tabulated quadrupole moment Q (Stone, IAEA, INDC(NDS)-0833, 2021). A site's number counts its element's sites in the structure's order.", "Spin–orbit coupling is left out, which can move the gradients at and beside W. In our tests it moved some heavy elements' by next to nothing, and Bi's in Bi₂Se₃ by over half.", "We haven't compared a gradient at W with measurement, so the known error doesn't cover it.", "The gradients are those of the magnetic state, whose order, uneven filling of the orbitals or slight distortion can give a site a gradient or an asymmetry that the structure's symmetry forbids. Where it makes a site's atoms differ, the largest is given. An NQR line leaves out the hyperfine field of that order, which would split it.", "The remaining notes are on the crystal's structure and ground state.", "The gap in r²SCAN+U may be too narrow, but a U on Mo or W can also open a gap in a crystal that is really a metal.", "The magnetic orders were compared without spin–orbit coupling, which is strong on W, and can change which is lowest.", "r²SCAN+U can choose the wrong magnetic order, or give one to a crystal that really has none."], "caution": "Some of these results are doubtful; see the notes after them.", "values": {"sites": {"Na1": {"Vzz_1e21_V_per_m2": 1.52, "asymmetry": 0.6, "Vzz_axis": "at 71° to its shortest bond (to F)", "isotope": "23Na", "quadrupole_coupling_size_MHz": 3.83, "highest_NQR_line_MHz": 2.03}, "Na2": {"Vzz_1e21_V_per_m2": 0.77, "asymmetry": 0.44, "Vzz_axis": "at 67° to its shortest bond (to F)", "isotope": "23Na", "quadrupole_coupling_size_MHz": 1.93, "highest_NQR_line_MHz": 0.996}, "W": {"Vzz_1e21_V_per_m2": 14.4, "asymmetry": 0.93}, "F1": {"Vzz_1e21_V_per_m2": 10.4, "asymmetry": 0.09}, "F2": {"Vzz_1e21_V_per_m2": 8.94, "asymmetry": 0.06}, "F3": {"Vzz_1e21_V_per_m2": 8.97, "asymmetry": 0.38}, "F4": {"Vzz_1e21_V_per_m2": 8.98, "asymmetry": 0.54}, "F5": {"Vzz_1e21_V_per_m2": 9.58, "asymmetry": 0.16}}}, "structure": {"cell": {"a": 7.501, "b": 7.772, "c": 6.09, "beta": 124.03}, "sites": [["Na", "2a", 0, 0, 0], ["Na", "4b", 0.0264, 0.2718, 0.5683], ["W", "2a", 0.4753, 0, 0.0315], ["F", "2a", 0.1485, 0, 0.7601], ["F", "2a", 0.3575, 0, 0.2674], ["F", "2a", 0.6585, 0, 0.8812], ["F", "4b", 0.1766, 0.3318, 0.3098], ["F", "4b", 0.3952, 0.2304, 0.8357]], "relaxed_in": "r²SCAN+U (U = 3 eV on W)", "starting_structure": "a calculated one from the Alexandria database"}, "ground_state": {"method": "r²SCAN+U", "program": "dft", "energy_above_hull_meV_per_atom": 0, "magnetic_order": "ferromagnetic", "kind_of_order_is_decided_in_this_method": false}, "notes_on_the_results": {"notes": ["Where the asymmetry is near 1, Vzz's sign and axis say little.", "The remaining notes are on the crystal's structure and ground state.", "The magnetic order is undecided, since the lowest states are too close to rank with confidence.", "The gap depends on the order: in r²SCAN+U and on the same k-points, another state, with opposed spins and no net moment, has a gap that is 0.05 eV wider.", "The electrons with a U may settle in several states, and this is the lowest that a search found in this cell."]}, "run_times": {"this_property": ["r²SCAN+U single point with electric field gradients (11 atoms, 294 k-points, spin-polarised): 13 s on 16 vCPUs (AMD EPYC)."]}}